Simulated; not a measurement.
{"formula": "CoNi6Rh", "space_group": "P4/mmm", "property": "electric field gradients and quadrupole couplings", "method": {"name": "r²SCAN", "program": "our DFT code", "known_error": "In our tests on 74 crystals, none a known magnet or with a U, 83 quadrupole couplings lay typically 10% from the measured ones, but small ones can be far off, and in four salts with nearly degenerate d orbitals Fe's Mössbauer splittings were mostly 1.6 to 3 times too large."}, "notes": ["The gradients are for atoms at rest. Vzz is the tensor's principal value of largest size. A coupling is the size of eQVzz/h, for the isotope's tabulated quadrupole moment Q (Stone, IAEA, INDC(NDS)-0833, 2021). A site's number counts its element's sites in the structure's order.", "The gradients are those of the magnetic state, whose order, uneven filling of the orbitals or slight distortion can give a site a gradient or an asymmetry that the structure's symmetry forbids. Where it makes a site's atoms differ, the largest is given. An NQR line leaves out the hyperfine field of that order, which would split it.", "The remaining notes are on the crystal's structure and ground state.", "r²SCAN puts the magnetic metals Cr, Fe and Co too low in energy beside many of their compounds, so one that has been made can seem unstable, most of all where that element is among its competing phases.", "r²SCAN can give a metal moments that are too large, or that the real one lacks, and can choose the wrong order."], "caution": "Some of these results are doubtful; see the notes after them.", "structure": {"cell": {"a": 3.564, "c": 6.979}, "sites": [["Co", "1a", 0, 0, 0], ["Ni", "1c", 0.5, 0.5, 0], ["Ni", "1d", 0.5, 0.5, 0.5], ["Ni", "4i", 0, 0.5, 0.2406], ["Rh", "1b", 0, 0, 0.5]], "relaxed_in": "r²SCAN", "starting_structure": "a calculated one from the Alexandria database"}, "values": {"sites": {"Co": {"Vzz_1e21_V_per_m2": 4.96, "asymmetry": 0.0, "Vzz_axis": "along c", "isotope": "59Co", "quadrupole_coupling_size_MHz": 50.3, "highest_NQR_line_MHz": 10.8}, "Ni1": {"Vzz_1e21_V_per_m2": 2.15, "asymmetry": 0.0, "isotope": "61Ni", "quadrupole_coupling_size_MHz": 8.42, "highest_NQR_line_MHz": 4.21}, "Ni2": {"Vzz_1e21_V_per_m2": 1.73, "asymmetry": 0.0, "isotope": "61Ni", "quadrupole_coupling_size_MHz": 6.78, "highest_NQR_line_MHz": 3.39}, "Ni3": {"Vzz_1e21_V_per_m2": 1.43, "asymmetry": 0.71, "isotope": "61Ni", "quadrupole_coupling_size_MHz": 5.6, "highest_NQR_line_MHz": 3.02}, "Rh": {"Vzz_1e21_V_per_m2": -0.67, "asymmetry": 0.0}}}, "ground_state": {"method": "r²SCAN", "program": "our DFT code", "energy_above_hull_meV_per_atom": 18, "magnetic_order": "ferromagnetic"}, "notes_on_the_results": {"notes": ["By Löwdin's projections, Co's d orbitals hold 7.69 electrons, and dxy + dx²−y² − (dxz + dyz)/2 − dz² is +0.17, with z along the axis of Vzz. These counts move charge from anions to cations, so they compare only between sites with like neighbours, and to about 0.03 electron. A positive imbalance makes Vzz more positive, but uneven p orbitals, which aren't counted, often outweigh it.", "The gradient at Ni1, Ni2 and Ni3 is less sure than the known error says. In our repeats of gradients over 0.3 × 10²¹ V/m² that passed our other checks, our DFT code's and VASP's sizes differed by over a quarter at 17 of 48 sites of Ni and 12 of 44 of Ir, against 4% of all others.", "At Ni1, Ni2, Ni3 and Rh, a coarser mesh of k-points may change the gradient by up to a quarter, or by 0.04 × 10²¹ V/m² where it is small.", "The remaining notes are on the crystal's structure and ground state.", "The ground state leaves out spin–orbit coupling, which is strong on Rh, and can change or remove the moments, and with them the order and any gap."]}, "run_times": {"this_property": ["Our DFT code, r²SCAN single point with electric field gradients, 2 runs (8 atoms, spin-polarised): 28 s (2,028 k-points) and 88 s (4,536 k-points) on 16 vCPUs (AMD EPYC).", "Our DFT code, r²SCAN single point (8 atoms, 968 k-points, spin-polarised): 1.9 min on 4 vCPUs (Intel Xeon).", "Together these used 38 vCPU-minutes."]}}